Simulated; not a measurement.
{"formula": "La3RuPd", "space_group": "P-1", "property": "orbital make-up of the electronic states", "method": {"name": "r²SCAN, with Löwdin's projections of the states", "program": "our DFT code", "known_error": "In our tests on 61 crystals, our DFT code and VASP agreed within 0.05 eV on a centre and 1 point on a share nine times in ten, but another choice of orbitals often changes a share by 10 to 60% of itself, and typically moves a centre by 0.1 eV, or by 0.3 for an early metal's d and 0.7 for a metal's p."}, "notes": ["Our DFT code projects the states on free atoms' orbitals, made orthogonal by Löwdin's method, and our own script averages over energy, so counts and shares are approximate.", "A shell's centre is the mean energy of the middle 80% of its filled states, over all its element's atoms, and its marks are the means around their 10% and 90% points. Its count includes its share of the bonds, so a formally empty shell has one too.", "Energies are from the Fermi level, and states are counted down to −12 eV, or −17 for La 5d. A shell may have gaps between its marks, so its centre is a mean and needn't be a level. Weight in a distant band can pull a mark far out, and the centre too.", "Densities of states are of both spins, and are converged to about 5%, except beside narrow peaks and in dips. Those at the Fermi level are averaged over about 0.1 eV, so beside a steep edge they take in its tail.", "The rest of the states lies in shells that aren't named, such as most elements' outer s, or in no orbital, as between the atoms. Most metals' empty p shells aren't projected on, so their neighbours' counts and shares take in part of that weight.", "The d shell of La is wide enough to take in part of the neighbours' states, so its weight in the filled states and at the Fermi level can be too high.", "The f shell of La is empty in the free atom, so its count is mixed in from other states, and its weight in the filled states and at the Fermi level depends much on the projection."], "structure": {"cell": {"a": 6.549, "b": 6.516, "c": 7.657, "alpha": 78.21, "beta": 89.5, "gamma": 63.93}, "sites": [["La", "2i", 0.071, 0.1529, 0.1544], ["La", "2i", 0.262, 0.1918, 0.6657], ["La", "2i", 0.4226, 0.4888, 0.23], ["Ru", "2i", 0.3821, 0.8819, 0.9621], ["Pd", "2i", 0.1781, 0.7744, 0.5003]], "relaxed_in": "r²SCAN", "starting_structure": "a calculated one from the Alexandria database"}, "values": {"filled_shells": {"La 5d": {"electrons_per_atom": 2.1, "centre_eV": -1.8, "lower_mark_eV": -3.5, "upper_mark_eV": -0.3}, "La 4f": {"electrons_per_atom": 0.2, "centre_eV": -1.85, "lower_mark_eV": -3.2, "upper_mark_eV": -0.4}, "Ru 4d": {"electrons_per_atom": 7.3, "centre_eV": -2.21, "lower_mark_eV": -3.0, "upper_mark_eV": -1.2}, "Pd 4d": {"electrons_per_atom": 9.3, "centre_eV": -3.31, "lower_mark_eV": -3.9, "upper_mark_eV": -2.5}}, "states_at_the_fermi_level_per_eV_per_atom": 0.78, "mean_states_per_eV_per_atom_in_ranges_from_the_fermi_level": {"−1.5 to 0 eV": 0.76, "−0.3 to 0 eV": 0.66, "0 to 0.3 eV": 0.96, "0 to 1.5 eV": 1.12}, "shares_at_the_fermi_level_percent": {"La 5d": 66, "Ru 4d": 8, "La 4f": 6, "Pd 4d": 3, "the rest": 17}, "states_at_the_fermi_level_per_eV_per_atom_of_its_element": {"La 5d": 0.86, "La 4f": 0.074, "Ru 4d": 0.3, "Pd 4d": 0.11}}, "ground_state": {"method": "r²SCAN", "program": "our DFT code", "energy_above_hull_meV_per_atom": 52, "magnetic_order": "none"}, "notes_on_the_results": {"notes": ["Within 1.5 eV of the Fermi level the density of states, per eV and atom and averaged over about 0.1 eV, is highest (1.30) at +1.35 eV. Within 1.5 eV of the Fermi level it is lowest (0.54) at −0.35 eV."]}, "run_times": {"this_property": ["Our DFT code, r²SCAN single point with density of states (10 atoms, 180 k-points, 1,188-point k-mesh for the density of states): 2.8 min on 16 vCPUs (Intel Xeon)."]}}